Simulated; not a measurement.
{"formula": "AgCuZnSiTe4", "space_group": "I-4", "property": "Seebeck coefficient against doping and temperature", "of": {"carriers": "electrons"}, "method": {"name": "Boltzmann equation at a constant relaxation time, on HSE06's bands with spin–orbit coupling, as our own script fitted them to its levels and r²SCAN's", "program": "The DFT code and BoltzTraP2 26.3.1", "known_error": "In our tests on 16 doped crystals with gaps under 1 eV in r²SCAN, it missed 66 measured coefficients by 20 μV/K in the median, and nine in ten by under 70."}, "notes": ["BoltzTraP2 interpolated the bands from 238 k-points that symmetry leaves distinct, and misses further points near the edges by about 1 meV.", "Each mass is that of one parabolic band with as many electrons and the same conductivity or Seebeck coefficient. Those are of the electrons alone, and count the undoped crystal's own among them.", "The values without an axis are for grains of all orientations side by side.", "While one sign of carrier conducts, the coefficient depends on how the relaxation time changes with energy, and not on its length. The second set of values has scattering in proportion to the density of states, which in doped crystals missed measurements by more, nearly always falling short, and sometimes had the wrong sign.", "The highest power factor is sought among the dopings of 10¹⁷ to 10²¹ per cm³ that give the coefficient the carriers' own sign, and leave the Fermi level within 0.5 eV of the gap.", "Doping only moves the Fermi level in the static crystal's bands, which is crude at 10²¹ per cm³. Phonon drag and polarons are left out, and whether the crystal can be so doped or so heated isn't calculated.", "The remaining notes are on the crystal's structure and ground state.", "The ground state's two gaps alone don't show whether spin–orbit coupling has inverted the bands.", "r²SCAN+rVV10 puts Cu's and Ag's filled d levels too high, so such a compound's gap is typically 0.6 to 1.1 eV too narrow, and can close.", "With spin–orbit coupling a gap in r²SCAN+rVV10 is usually too narrow, unless the bands are inverted, so it needn't be nearer the real one than the gap without."], "caution": "Some of these results are doubtful; see the notes after them.", "values": {"net_doping_per_cm3": [1e+18, 1e+19, 1e+20, 1e+21], "seebeck_coefficient_microvolt_per_K": {"300 K": [-378, -196, -66, -26], "600 K": [-482, -288, -124, -52], "900 K": [-494, -351, -174, -74]}, "seebeck_coefficient_with_scattering_by_density_of_states_microvolt_per_K": {"300 K": [-262, -121, -29, 20], "600 K": [-394, -209, -63, 23], "900 K": [-424, -267, -96, 15]}, "seebeck_coefficient_by_axis_microvolt_per_K": {"a": {"300 K": [-380, -198, -67, -31], "600 K": [-485, -292, -128, -61], "900 K": [-503, -357, -181, -84]}, "c": {"300 K": [-373, -192, -61, 2], "600 K": [-474, -280, -113, -8], "900 K": [-467, -333, -153, -21]}}, "conductivity_over_relaxation_time_1e18_per_ohm_m_s": {"300 K": [0.13, 1.3, 11, 52], "600 K": [0.11, 1.1, 9.8, 51], "900 K": [0.11, 0.97, 8.7, 49]}, "conductivity_over_relaxation_time_by_axis_1e18_per_ohm_m_s": {"a": {"300 K": [0.14, 1.4, 12, 66], "600 K": [0.12, 1.2, 11, 65], "900 K": [0.12, 1.1, 9.8, 63]}, "c": {"300 K": [0.12, 1.1, 8.4, 25], "600 K": [0.094, 0.92, 7.6, 24], "900 K": [0.086, 0.75, 6.4, 23]}}, "undoped_seebeck_coefficient_microvolt_per_K": {"600 K": -284, "900 K": -185}, "undoped_seebeck_coefficient_with_scattering_by_density_of_states_microvolt_per_K": {"600 K": -295, "900 K": -240}, "undoped_seebeck_coefficient_by_axis_microvolt_per_K": {"a": {"600 K": -309, "900 K": -216}, "c": {"600 K": -221, "900 K": -106}}, "undoped_conductivity_over_relaxation_time_1e18_per_ohm_m_s": {"600 K": 0.0016, "900 K": 0.042}, "undoped_conductivity_over_relaxation_time_by_axis_1e18_per_ohm_m_s": {"a": {"600 K": 0.0017, "900 K": 0.045}, "c": {"600 K": 0.0014, "900 K": 0.036}}, "undoped_carriers_of_each_sign_per_cm3": {"600 K": 9200000000000000.0, "900 K": 2.8e+17}, "fermi_level_above_the_conduction_band_bottom_eV": {"300 K": [-0.03, 0.04, 0.17, 0.5], "600 K": [-0.14, -0.02, 0.15, 0.48], "900 K": [-0.28, -0.1, 0.11, 0.45]}, "conductivity_mass_in_electron_masses": {"300 K": [0.21, 0.22, 0.27, 0.54], "600 K": [0.25, 0.25, 0.29, 0.55], "900 K": [0.29, 0.29, 0.32, 0.57]}, "seebeck_mass_in_electron_masses": {"300 K": [0.41, 0.43, 0.48, 0.86], "600 K": [0.46, 0.46, 0.51, 0.88], "900 K": [0.51, 0.51, 0.55, 0.86]}, "highest_power_factor_over_relaxation_time_1e10_W_per_m_K2_s": {"300 K": 5.5, "600 K": 15, "900 K": 28}, "doping_at_that_power_factor_per_cm3": {"300 K": 3e+19, "600 K": 8e+19, "900 K": 2e+20}, "seebeck_coefficient_at_that_power_factor_microvolt_per_K": {"300 K": -131, "600 K": -135, "900 K": -125}, "gap_of_these_bands_eV": 0.79}, "structure": {"cell": {"a": 6.038, "c": 12.176}, "sites": [["Ag", "2a", 0, 0, 0], ["Cu", "2b", 0, 0, 0.5], ["Zn", "2c", 0, 0.5, 0.25], ["Si", "2d", 0, 0.5, 0.75], ["Te", "8g", 0.228, 0.2461, 0.6266]], "relaxed_in": "r²SCAN+rVV10", "starting_structure": "a calculated one from the Open Quantum Materials Database"}, "ground_state": {"method": "r²SCAN+rVV10", "program": "dft", "energy_above_hull_meV_per_atom": 28, "magnetic_order": "none"}, "notes_on_the_results": {"notes": ["The bands are r²SCAN's, corrected by a fit to HSE06's own levels at 36 k-points. Near the edges the fit misses a point that is left out of it by about 3 meV, on average.", "The bands have a gap of 0.79 eV, against a gap of 0.31 eV in r²SCAN with spin–orbit coupling. HSE06 was made self-consistent on a thin k-mesh, which can widen a narrow gap by about 0.05 eV.", "Within 0.3 eV of their bottom, the conduction bands have minima at Γ (one valley) and at the zone-boundary point k = (0.5, 0.5, 0) (2 valleys, 0.03 eV higher). Here k is in the reciprocal axes of the conventional cell. Valleys with a barrier of under 15 meV between them count as one.", "The undoped crystal's own electrons and holes change the coefficient by 10 μV/K or more up to 10¹⁸ per cm³ at 900 K, and the second set's often at heavier doping and lower temperature too. Those values hang on the gap, and on giving electrons and holes the same relaxation time.", "The undoped values hang on the gap, and the coefficient above all on the assumption that electrons and holes have the same relaxation time. At 600 K they hold only for a perfect crystal, since a real one's defects can outnumber so few carriers. At 300 K the gap is too wide for the sums to give them."]}, "run_times": {"this_property": ["r²SCAN single point, 2 runs (8 atoms): 7 s (4×4×4 k-mesh) and 31 s (200 k-points) on 4 vCPUs (Intel Xeon).", "r²SCAN single point with band energies, 2 runs (8 atoms, 5×5×5 k-mesh): 6 s (bands at 3 k-points) and 46 s (bands at 97 k-points) on 4 vCPUs.", "r²SCAN+SOC single point with band energies, 6 runs (8 atoms, 75 k-points): from 11 s (bands at 5 k-points) to 50 s (bands at 108 k-points) on 16 vCPUs (AMD EPYC), summing to 2.8 min.", "Gaussian-process model of a hybrid's correction to the bands, 3 runs: 1 to 2 s each on 4 vCPUs (AMD EPYC), summing to 5 s.", "HSE06+SOC single point with band energies, 2 runs (8 atoms, 16 k-points, light settings): 3.0 min (bands at 13 k-points) and 4.0 min (bands at 18 k-points) on 16 vCPUs (AMD EPYC).", "BoltzTraP2, band interpolation and Boltzmann transport (8 atoms, 10 bands, 238 irreducible k-points): 10 s on 4 vCPUs (AMD EPYC).", "BoltzTraP2, band interpolation and search for valleys (8 atoms, 10 bands, 238 irreducible k-points): 7 s on 4 vCPUs (AMD EPYC).", "Together these used 2.7 vCPU-hours."]}}